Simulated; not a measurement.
{"formula": "MgHfPt2Sb2", "space_group": "I-42d", "property": "Seebeck coefficient against doping and temperature", "of": {"carriers": "holes"}, "method": {"name": "Boltzmann equation at a constant relaxation time, on HSE06's bands with spin–orbit coupling, as our own script fitted them to its levels and r²SCAN's", "program": "The DFT code and BoltzTraP2 26.3.1", "known_error": "In our tests on five undoped semimetals at 300 K, it had the wrong sign in two, and missed the measured coefficients by 8 to 79 μV/K, while it gave another, Fe₂VAl, a false gap of about 1 eV. In later tests with the DFT code on ScAs and WSi₂, whose bands overlap by over 1 eV, it had the right signs, and missed their small coefficients by up to 7 μV/K. In our tests on 16 doped crystals with gaps under 1 eV in r²SCAN, it missed 66 measured coefficients by 20 μV/K in the median, and nine in ten by under 70."}, "notes": ["BoltzTraP2 interpolated the bands from 107 k-points that symmetry leaves distinct, and misses further points near the edges by about 5 meV.", "In an intermetallic compound of a transition metal, HSE06 can make the gap far too wide.", "Each mass is that of one parabolic band with as many holes and the same conductivity or Seebeck coefficient. Those are of the holes alone, and count the undoped crystal's own among them.", "The values without an axis are for grains of all orientations side by side.", "While one sign of carrier conducts, the coefficient depends on how the relaxation time changes with energy, and not on its length. The second set of values has scattering in proportion to the density of states, which in doped crystals missed measurements by more, nearly always falling short, and sometimes had the wrong sign.", "Doping only moves the Fermi level in the static crystal's bands, which is crude at 10²¹ per cm³. Phonon drag and polarons are left out, and whether the crystal can be so doped or so heated isn't calculated."], "caution": "Some of these results are doubtful; see the notes after them.", "values": {"net_doping_per_cm3": [1e+18, 1e+19, 1e+20, 1e+21], "seebeck_coefficient_microvolt_per_K": {"300 K": [214, 128, 66, null], "600 K": [43, 203, 126, null], "900 K": [39, 146, 172, null]}, "seebeck_coefficient_with_scattering_by_density_of_states_microvolt_per_K": {"300 K": [46, 27, 17, null], "600 K": [-64, 10, 35, null], "900 K": [-43, -29, 41, null]}, "seebeck_coefficient_by_axis_microvolt_per_K": {"a": {"300 K": [242, 157, 71, null], "600 K": [60, 233, 132, null], "900 K": [53, 168, 178, null]}, "c": {"300 K": [197, 102, 57, null], "600 K": [26, 168, 114, null], "900 K": [21, 116, 160, null]}}, "conductivity_over_relaxation_time_1e18_per_ohm_m_s": {"300 K": [0.19, 1.2, 7.3, null], "600 K": [0.52, 1.1, 7.2, null], "900 K": [1.3, 1.5, 6.9, null]}, "conductivity_over_relaxation_time_by_axis_1e18_per_ohm_m_s": {"a": {"300 K": [0.11, 0.85, 7.1, null], "600 K": [0.39, 0.85, 6.9, null], "900 K": [1.1, 1.3, 6.7, null]}, "c": {"300 K": [0.34, 1.9, 7.7, null], "600 K": [0.79, 1.5, 7.7, null], "900 K": [1.7, 1.9, 7.4, null]}}, "undoped_seebeck_coefficient_microvolt_per_K": {"300 K": -44, "600 K": -8, "900 K": 25}, "undoped_seebeck_coefficient_with_scattering_by_density_of_states_microvolt_per_K": {"300 K": -112, "600 K": -68, "900 K": -43}, "undoped_seebeck_coefficient_by_axis_microvolt_per_K": {"a": {"300 K": -64, "600 K": 2, "900 K": 37}, "c": {"300 K": -31, "600 K": -18, "900 K": 9}}, "undoped_conductivity_over_relaxation_time_1e18_per_ohm_m_s": {"300 K": 0.1, "600 K": 0.53, "900 K": 1.3}, "undoped_conductivity_over_relaxation_time_by_axis_1e18_per_ohm_m_s": {"a": {"300 K": 0.062, "600 K": 0.39, "900 K": 1.1}, "c": {"300 K": 0.18, "600 K": 0.8, "900 K": 1.7}}, "undoped_carriers_of_each_sign_per_cm3": {"300 K": 2e+17, "600 K": 2e+18, "900 K": 7.2e+18}, "fermi_level_below_the_valence_band_top_eV": {"300 K": [0.0, 0.08, 0.23, null], "600 K": [-0.05, 0.03, 0.21, null], "900 K": [-0.07, -0.02, 0.17, null]}, "conductivity_mass_in_electron_masses": {"300 K": [0.17, 0.24, 0.39, null], "600 K": [0.27, 0.3, 0.39, null], "900 K": [0.35, 0.35, 0.41, null]}, "seebeck_mass_in_electron_masses": {"300 K": [0.17, 0.23, 0.49, null], "600 K": [0.29, 0.32, 0.52, null], "900 K": [0.42, 0.43, 0.56, null]}, "highest_power_factor_over_relaxation_time_1e10_W_per_m_K2_s": {"300 K": 3.9, "600 K": 13, "900 K": 27}, "doping_at_that_power_factor_per_cm3": {"300 K": 3e+20, "600 K": 3e+20, "900 K": 5e+20}, "seebeck_coefficient_at_that_power_factor_microvolt_per_K": {"300 K": 49, "600 K": 85, "900 K": 95}, "with_a_coefficient_of_at_least_100_microvolt_per_K": {"highest_power_factor_over_relaxation_time_1e10_W_per_m_K2_s": {"300 K": 2.3, "600 K": 13, "900 K": 27}, "doping_at_that_power_factor_per_cm3": {"300 K": 2e+19, "600 K": 2e+20, "900 K": 4e+20}, "seebeck_coefficient_at_that_power_factor_microvolt_per_K": {"300 K": 101, "600 K": 101, "900 K": 101}}, "gap_of_these_bands_eV": 0.07}, "structure": {"cell": {"a": 6.331, "c": 12.707}, "sites": [["Mg", "4a", 0, 0, 0], ["Hf", "4b", 0, 0, 0.5], ["Pt", "8d", 0.2638, 0.25, 0.125], ["Sb", "8c", 0, 0, 0.2447]], "relaxed_in": "r²SCAN", "starting_structure": "a calculated one from the Open Quantum Materials Database"}, "ground_state": {"method": "r²SCAN", "program": "dft", "energy_above_hull_meV_per_atom": 0, "magnetic_order": "none"}, "notes_on_the_results": {"notes": ["The bands are r²SCAN's, corrected by a fit to HSE06's own levels at 47 k-points. Near the edges the fit misses a point that is left out of it by about 10 meV, on average.", "The bands have a gap of 0.07 eV, against a gap of 0.04 eV in r²SCAN with spin–orbit coupling. A narrow gap or an overlap can change much with the method, and these results with it. HSE06 was made self-consistent on a thin k-mesh, which can widen a narrow gap by about 0.05 eV.", "Within 0.3 eV of their top, the valence bands have maxima at Γ (one valley) and at Γ (one valley, 0.23 eV lower).", "If the real crystal has a gap, even HSE06 may leave it too narrow or closed, since the structure was relaxed without one, which can move the bonds that set it.", "The undoped crystal's own electrons and holes change the coefficient by 10 μV/K or more up to 10¹⁸ per cm³ at 300 K, up to 10¹⁹ at 600 K and up to 10¹⁹ at 900 K, and the second set's often at heavier doping and lower temperature too. Those values hang on the gap, and on giving electrons and holes the same relaxation time.", "The undoped values hang on the gap, and the coefficient above all on the assumption that electrons and holes have the same relaxation time. At 900 K the two sets disagree even in its sign, so the bands alone don't settle it.", "A null Seebeck coefficient at one doping is where the Fermi level would lie over 0.5 eV beyond the gap, which wasn't calculated.", "The highest power factor is sought among the dopings of 10¹⁷ to 10²¹ per cm³ that give the coefficient the carriers' own sign, and leave the Fermi level within 0.5 eV of the gap. At 300, 600 and 900 K its coefficient is under 100 μV/K in size, so the carriers' own conduction of heat would leave a poor thermoelectric.", "The remaining notes are on the crystal's structure and ground state.", "The ground state's bands, in r²SCAN, touch or overlap only slightly, and that functional can close a real gap."]}, "run_times": {"this_property": ["r²SCAN+SOC single point with band energies, 5 runs (12 atoms, 200 k-points): from 21 s (bands at 5 k-points) to 76 s (bands at 70 k-points) on 16 vCPUs (AMD EPYC), summing to 3.4 min.", "Gaussian-process model of a hybrid's correction to the bands, 4 runs: 1 to 2 s each on 4 vCPUs (AMD EPYC), summing to 5 s.", "HSE06+SOC single point with band energies, 6 runs (12 atoms, 16 k-points, light settings): from 63 s to 2.4 min (both of those: bands at 6 k-points) on 32 vCPUs, summing to 9.2 min.", "BoltzTraP2, band interpolation and Boltzmann transport (12 atoms, 12 bands, 107 irreducible k-points): 8 s on 4 vCPUs (AMD EPYC).", "BoltzTraP2, band interpolation and search for valleys (12 atoms, 12 bands, 107 irreducible k-points): 6 s on 4 vCPUs (AMD EPYC).", "Together these used 5.8 vCPU-hours."]}}